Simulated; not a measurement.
{"formula": "CaLu2O4", "space_group": "Fd-3m", "property": "phonon spectrum", "method": {"name": "harmonic phonons by finite displacements in r²SCAN", "program": "The DFT code for the forces and phonopy 4.13 for the interpolation, with our own scripts for the force constants and sums", "known_error": "In our tests of r²SCAN on insulators without moments, the highest optical frequency at Γ, without any longitudinal shift, was typically 1.3% from the measured one (91 crystals) and the entropy at 298 K 1.2% (62), with nine in ten within about 6 and 4%, but one soft polar mode was 30% too low."}, "notes": ["The force constants are from frozen waves at 3 distinct wavevectors, on a superlattice that is at least 13 Å across.", "The LO–TO splitting is from Born charges and ε∞ found by perturbation theory with r²SCAN.", "The sums over the modes are given whether or not the crystal survives to each temperature, and leave out anharmonicity and thermal expansion.", "An instability between the calculated wavevectors could be missed, as could a weak one to a uniform strain.", "The Debye temperature is that of a Debye spectrum with the same mean frequency, and can lie far from the usual one, which rests on the sound waves.", "The dispersion's lines are in the reciprocal axes of the conventional cell, and run from Γ up to the wave that doubles the primitive cell. A point with * is interpolated, which is least sure for the lowest branches, and can make a real mode imaginary. At ζ = 0 the longitudinal modes have their shift for that direction.", "The remaining notes are on the crystal's structure and ground state.", "The gap in r²SCAN is typically 20 to 30% too narrow, by our tests."], "values": {"has_imaginary_modes": false, "highest_frequency_cm-1": 590, "optical_frequencies_at_gamma_cm-1": [73, 73, 73, 136, 136, 143, 143, 143, 216, 216, 216, 245, 247, 247, 247, 279, 279, 279, 307, 307, 307, 356, 356, 356, 379, 379, 416, 416, 426, 426, 426, 433, 433, 433, 523, 531, 531, 531, 590], "frequencies_at_zone_boundary_cm-1": {"L": [56, 56, 70, 97, 97, 114, 114, 125, 151, 151, 166, 193, 211, 211, 232, 233, 235, 235, 280, 280, 293, 335, 335, 357, 357, 365, 374, 374, 403, 403, 412, 438, 438, 442, 442, 454, 519, 519, 524, 532, 555, 590], "X": [65, 65, 92, 92, 113, 113, 131, 131, 142, 142, 192, 192, 198, 198, 219, 219, 248, 248, 278, 278, 347, 347, 347, 347, 354, 354, 373, 373, 387, 387, 431, 431, 443, 443, 450, 450, 517, 517, 531, 531, 564, 564]}, "dispersion_cm-1": {"(ζ, 0, 0)": {"ζ = 0": [0, 0, 0, 73, 73, 73, 136, 136, 143, 143, 143, 216, 216, 216, 245, 247, 247, 252, 279, 279, 307, 307, 307, 356, 356, 356, 379, 379, 383, 416, 416, 426, 426, 433, 433, 433, 523, 531, 531, 531, 578, 590], "ζ = 1/2*": [50, 50, 80, 80, 87, 88, 127, 130, 146, 146, 163, 197, 197, 219, 231, 233, 250, 250, 283, 283, 321, 321, 321, 354, 357, 357, 375, 377, 394, 405, 410, 428, 428, 437, 437, 452, 521, 525, 525, 541, 564, 586], "ζ = 1": [65, 65, 92, 92, 113, 113, 131, 131, 142, 142, 192, 192, 198, 198, 219, 219, 248, 248, 278, 278, 347, 347, 347, 347, 354, 354, 373, 373, 387, 387, 431, 431, 443, 443, 450, 450, 517, 517, 531, 531, 564, 564]}, "(ζ, ζ, 0)": {"ζ = 0": [0, 0, 0, 73, 73, 73, 136, 136, 143, 143, 143, 216, 216, 216, 245, 247, 247, 252, 279, 279, 307, 307, 307, 356, 356, 356, 379, 379, 383, 416, 416, 426, 426, 433, 433, 433, 523, 531, 531, 531, 578, 590], "ζ = 1/2*": [54, 74, 83, 86, 89, 118, 118, 122, 146, 147, 172, 190, 210, 220, 221, 229, 237, 246, 284, 309, 310, 310, 332, 339, 360, 366, 373, 378, 397, 399, 421, 428, 439, 442, 442, 453, 518, 521, 523, 544, 554, 583], "ζ = 1": [65, 65, 92, 92, 113, 113, 131, 131, 142, 142, 192, 192, 198, 198, 219, 219, 248, 248, 278, 278, 347, 347, 347, 347, 354, 354, 373, 373, 387, 387, 431, 431, 443, 443, 450, 450, 517, 517, 531, 531, 564, 564]}, "(ζ, ζ, ζ)": {"ζ = 0": [0, 0, 0, 73, 73, 73, 136, 136, 143, 143, 143, 216, 216, 216, 245, 247, 247, 252, 279, 279, 307, 307, 307, 356, 356, 356, 379, 379, 383, 416, 416, 426, 426, 433, 433, 433, 523, 531, 531, 531, 578, 590], "ζ = 1/4*": [37, 37, 72, 81, 85, 85, 128, 128, 146, 146, 158, 202, 213, 213, 233, 243, 243, 250, 281, 281, 299, 319, 319, 356, 356, 361, 377, 377, 398, 407, 407, 432, 432, 440, 440, 442, 523, 526, 526, 533, 568, 590], "ζ = 1/2": [56, 56, 70, 97, 97, 114, 114, 125, 151, 151, 166, 193, 211, 211, 232, 233, 235, 235, 280, 280, 293, 335, 335, 357, 357, 365, 374, 374, 403, 403, 412, 438, 438, 442, 442, 454, 519, 519, 524, 532, 555, 590]}}, "density_of_states": {"bin_width_cm-1": 40, "percent_of_modes": [0, 6, 10, 8, 5, 11, 3, 8, 9, 10, 10, 6, 3, 8, 3]}, "mean_frequency_cm-1": 304, "mean_frequency_by_element_cm-1": {"Ca": 232, "Lu": 138, "O": 406}, "debye_temperature_of_the_mean_frequency_K": 584, "widest_gap_cm-1": 56, "branch_groups": [{"branches": 18, "range_cm-1": [0, 252], "kinetic_energy_percent": {"Lu": 64, "Ca": 30}}, {"branches": 18, "range_cm-1": [278, 458], "kinetic_energy_percent": {"O": 95}}, {"branches": 6, "range_cm-1": [514, 590], "kinetic_energy_percent": {"O": 96}}], "zero_point_energy_meV_per_atom": 56.6, "vibrational_free_energy_meV_per_atom": {"50 K": 56, "100 K": 54, "200 K": 44, "298 K": 25, "600 K": -71, "1000 K": -254}, "vibrational_entropy_J_per_K_mol_atoms": {"50 K": 1.7, "100 K": 5.8, "200 K": 14.6, "298 K": 22.1, "600 K": 37.7, "1000 K": 50.0}, "isochoric_heat_capacity_J_per_K_mol_atoms": {"50 K": 3.5, "100 K": 8.8, "200 K": 16.7, "298 K": 20.4, "600 K": 23.6, "1000 K": 24.5}, "isochoric_specific_heat_at_298_K_J_per_g_K": 0.314, "mean_on_site_force_constant_N_per_m": {"Ca": 144, "Lu": 254, "O": 165}, "rms_displacement_along_one_axis_at_298_K_Å": {"Ca": 0.077, "Lu": 0.068, "O": 0.077}, "rms_displacement_along_one_axis_at_0_K_Å": {"Ca": 0.046, "Lu": 0.03, "O": 0.054}}, "structure": {"origin_choice": 2, "cell": {"a": 9.426}, "sites": [["Ca", "8a", 0.125, 0.125, 0.125], ["Lu", "16d", 0.5, 0.5, 0.5], ["O", "32e", 0.2638, 0.2638, 0.2638]], "relaxed_in": "r²SCAN", "starting_structure": "a calculated one from the Open Quantum Materials Database"}, "ground_state": {"method": "r²SCAN", "program": "dft", "energy_above_hull_meV_per_atom": 36, "magnetic_order": "none"}, "notes_on_the_results": {"notes": ["The optical frequencies at Γ are without the shift of the longitudinal modes, which takes none above the highest.", "The zone's boundary is listed only where a wave doubles the cell. The softest mode there has 86% of its kinetic energy on Lu and 11% on O, and moves the atoms mostly across the wavevector."]}, "run_times": {"this_property": ["r²SCAN single point, 5 runs (14 atoms, 4×4×4 k-mesh): 6 to 19 s each on 4 vCPUs (AMD EPYC), summing to 78 s.", "r²SCAN single point, 10 runs (28 atoms, 32 k-points): 11 to 27 s each on 16 vCPUs (AMD EPYC), summing to 3.7 min.", "r²SCAN DFPT permittivity and Born charges with their ground state (14 atoms, 4×4×4 k-mesh, further k-points of its own for the field's response): 11 s on 16 vCPUs (AMD EPYC).", "phonopy, phonon spectrum and thermal properties from given force constants (14 atoms): 5 s on 4 vCPUs (Intel Xeon).", "phonopy, phonon density of states from given force constants (14 atoms): 4 s on 4 vCPUs (Intel Xeon).", "phonopy, phonon dispersion from given force constants (14 atoms): 2 s on 4 vCPUs (Intel Xeon).", "Together these used 68 vCPU-minutes."]}}